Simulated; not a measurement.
{"formula": "AgScF4", "space_group": "P2_1/c", "property": "spin–orbit splittings at the band edges", "method": {"name": "r²SCAN with spin–orbit coupling", "program": "dft", "known_error": "In our tests on 11 semiconductors with no atom heavier than tellurium, r²SCAN's split-off energies were typically 5% under the measured ones (in Carrier and Wei, arXiv:cond-mat/0403409), while its gaps are usually too narrow, and its spin splittings have had only one test against measurement (Sakano et al., arXiv:1205.3005)."}, "notes": ["The bands, and so the gap, were made self-consistent with spin–orbit coupling, with no atom moved.", "The crystal has an inversion, which with time reversal keeps every level twofold, so no band's spins are split.", "Coordinates of k are in the reciprocal axes of the conventional cell.", "The remaining notes are on the crystal's structure and ground state.", "r²SCAN puts Cu's and Ag's filled d levels too high, so such a compound's gap is typically 1 to 2 eV too narrow, and can close."], "values": {"r²SCAN_gap_without_the_coupling_eV": 2.74, "r²SCAN_gap_with_the_coupling_eV": 2.69, "valence_top_at": "zone-boundary point k = (0.5, 0, 0)", "conduction_bottom_at": "Γ", "valence_spin_splitting_meV": 0, "valence_spin_splitting_coefficient_α_eV_Å": 0, "conduction_spin_splitting_meV": 0, "conduction_spin_splitting_coefficient_α_eV_Å": 0}, "structure": {"cell": {"a": 5.922, "b": 5.215, "c": 5.621, "beta": 99.43}, "sites": [["Ag", "2a", 0, 0, 0], ["Sc", "2d", 0.5, 0, 0.5], ["F", "4e", 0.1905, 0.1427, 0.3977], ["F", "4e", 0.3977, 0.6933, 0.2807]], "relaxed_in": "r²SCAN", "starting_structure": "a calculated one from the Alexandria database"}, "ground_state": {"method": "r²SCAN", "program": "dft", "energy_above_hull_meV_per_atom": 25, "magnetic_order": "none"}, "notes_on_the_results": {"notes": ["Without the coupling, neither edge is a threefold level that lies clear of the other bands, so no split-off energy is given."]}, "run_times": {"this_property": ["r²SCAN+SOC single point with band energies (12 atoms, 54 k-points, with a search for the band edges over many further k-points): 12 s on 16 vCPUs (AMD EPYC)."]}}